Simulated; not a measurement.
{"formula": "AgAu6In", "space_group": "Amm2", "property": "electric field gradients and quadrupole couplings", "method": {"name": "r²SCAN", "program": "dft", "known_error": "These runs use's own PAW data, which differ from the ground state's."}, "notes": ["The gradients are for atoms at rest. Vzz is the tensor's principal value of largest size. A coupling is the size of eQVzz/h, for the isotope's tabulated quadrupole moment Q (Stone, IAEA, INDC(NDS)-0833, 2021). A site's number counts its element's sites in the structure's order.", "Spin–orbit coupling is left out, which can move the gradients at and beside Au and In. In our tests it moved some heavy elements' by next to nothing, and Bi's in Bi₂Se₃ by over half."], "caution": "Some of these results are doubtful; see the notes after them.", "structure": {"cell": {"a": 4.115, "b": 8.311, "c": 8.385}, "sites": [["Ag", "2a", 0, 0, 0], ["Au", "2a", 0, 0, 0.4919], ["Au", "2b", 0.5, 0, 0.2438], ["Au", "4d", 0, 0.248, 0.743], ["Au", "4e", 0.5, 0.2447, 0.9897], ["In", "2b", 0.5, 0, 0.7382]], "relaxed_in": "r²SCAN", "starting_structure": "a calculated one from the Alexandria database"}, "values": {"sites": {"Ag": {"Vzz_1e21_V_per_m2": 2.15, "asymmetry": 0.96}, "Au1": {"Vzz_1e21_V_per_m2": -5.2, "asymmetry": 0.71, "Vzz_axis": "along b", "isotope": "197Au", "quadrupole_coupling_size_MHz": 68.7, "highest_NQR_line_MHz": 37.1}, "Au2": {"Vzz_1e21_V_per_m2": 1.79, "asymmetry": 0.9, "Vzz_axis": "along a", "isotope": "197Au", "quadrupole_coupling_size_MHz": 23.7, "highest_NQR_line_MHz": 13.4}, "Au3": {"Vzz_1e21_V_per_m2": -5.25, "asymmetry": 0.68, "Vzz_axis": "at 47° to its shortest bond (to Au)", "isotope": "197Au", "quadrupole_coupling_size_MHz": 69.4, "highest_NQR_line_MHz": 37.3}, "Au4": {"Vzz_1e21_V_per_m2": 7.29, "asymmetry": 0.01, "Vzz_axis": "towards a neighbouring In", "isotope": "197Au", "quadrupole_coupling_size_MHz": 96.5, "highest_NQR_line_MHz": 48.2}, "In": {"Vzz_1e21_V_per_m2": -1.15, "asymmetry": 0.17, "isotope": "115In", "quadrupole_coupling_size_MHz": 21.5, "highest_NQR_line_MHz": 3.58}}}, "ground_state": {"method": "r²SCAN", "program": "dft", "energy_above_hull_meV_per_atom": 16, "magnetic_order": "none"}, "notes_on_the_results": {"notes": ["At Au1, a coarser mesh of k-points changes the gradient by 6%.", "At Au3, a coarser mesh of k-points changes the gradient by 7%.", "By Löwdin's projections in the DFT code, Au1's d orbitals hold 9.75 electrons, and dxy + dx²−y² − (dxz + dyz)/2 − dz² is −0.02, with z along the axis of Vzz; Au3's d orbitals hold 9.75 electrons, and dxy + dx²−y² − (dxz + dyz)/2 − dz² is −0.02, with z along the axis of Vzz; Au4's d orbitals hold 9.75 electrons, and dxy + dx²−y² − (dxz + dyz)/2 − dz² is +0.04, with z along the axis of Vzz. These counts move charge from anions to cations, so they compare only between sites with like neighbours, and to about 0.03 electron. A positive imbalance makes Vzz more positive, but uneven p orbitals, which aren't counted, often outweigh it.", "The gradient at Au1, Au2, Au3 and Au4 is less sure than the known error says. Those of linear gold(I) were 11 to 38% too small, and those of square-planar gold(III) up to 1.9 mm/s off, most of all where the measured one is near zero.", "At Ag and In, a coarser mesh of k-points may change the gradient by up to a quarter, or by 0.04 × 10²¹ V/m² where it is small.", "Where the asymmetry is near 1, Vzz's sign and axis say little."]}, "run_times": {"this_property": ["r²SCAN single point with electric field gradients (8 atoms, 2,744 k-points): 5.2 min on 4 vCPUs (Intel Xeon).", "r²SCAN single point with electric field gradients on a coarser k-mesh as a check (8 atoms, 1,296 k-points): 75 s on 4 vCPUs (Intel Xeon).", "r²SCAN single point (8 atoms, 600 k-points): 66 s on 4 vCPUs (AMD EPYC).", "Together these used 30 vCPU-minutes."]}}